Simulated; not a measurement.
{"formula": "LiNbO2", "space_group": "R3m", "property": "refractive index and optical absorption", "method": {"name": "r²SCAN by independent particles, moved to HSE06's gap, without excitons, local fields, phonons or spin–orbit coupling", "program": "dft", "known_error": "In our tests on 54 crystals with direct gaps over 1.2 eV, it missed the refractive index measured below the gap by 3% on average, while Abbe numbers were about a quarter too high, and absorption near the edge was often only half the measured."}, "notes": ["The onsets share the error of HSE06's gap. In our tests on 25 oxides of early transition metals to which it gave 2 to 4 eV, HSE06 missed the measured gap, mostly an edge of absorption, by 0.4 eV on average, and was usually too wide.", "Coordinates of k are in the reciprocal axes of the conventional cell.", "The remaining notes are on the crystal's structure and ground state.", "The gap in r²SCAN is typically 20 to 30% too narrow, by our tests."], "caution": "Some of these results are doubtful; see the notes after them.", "values": {"refractive_index_at_long_wavelengths": 2.77, "electronic_permittivity": 7.68, "refractive_index_at_589_nm": 3.09, "refractive_index_at_589_nm_by_polarisation": {"across c": 3.46, "along c": 2.17}, "birefringence_at_long_wavelengths": 0.921, "birefringence_at_589_nm": 1.296, "abbe_number": null, "onset_of_direct_absorption_at_1_per_μm_eV": 2.45, "onset_above_band_gap_eV": 0.0, "onset_of_direct_absorption_at_10_per_μm_eV": 2.73, "direct_absorption_at_589_nm_per_μm": 0, "efficiency_of_an_ideal_solar_cell_0.5_μm_thick_by_direct_absorption_percent": 13.4}, "structure": {"cell": {"a": 2.896, "c": 15.904}, "sites": [["Li", "3a", 0, 0, 0], ["Nb", "3a", 0, 0, 0.1717], ["O", "3a", 0, 0, 0.4216], ["O", "3a", 0, 0, 0.5889]], "relaxed_in": "r²SCAN", "starting_structure": "a calculated one from the Alexandria database"}, "ground_state": {"method": "r²SCAN", "program": "dft", "energy_above_hull_meV_per_atom": 26, "magnetic_order": "none"}, "notes_on_the_results": {"notes": ["Every transition is moved up by 0.57 eV, which makes the least direct gap 2.45 eV, as in HSE06. That is also its band gap.", "The transition across r²SCAN's least direct gap, at the zone-boundary point k = (0, 0, 1.5), is allowed: its Kane energy 2|p|²/m is 2.89 eV, as a mean over polarisations (4.3 across c and 0.00 along c). That is summed over the 2 transitions within about 0.03 eV of the lowest.", "Some polarisation reaches 1 per μm at 2.45 eV, and at 2.96 eV all of them do, a spread of 0.51 eV. By axis, it is first reached at 2.45 eV across c and 2.96 eV along c.", "Up to 9 eV, the mean ε₂, smoothed, has peaks of 13 at 4.3 eV and 6.5 at 6.1 eV.", "The mean index rises by 0.4702 from 656 to 486 nm, for an Abbe number of 4.5, which doesn't count, since the crystal absorbs at or near those wavelengths.", "Sunlight (AM1.5G) offers 6.8 mA/cm² above the band gap of 2.45 eV, of which a film 500 nm thick on a mirror, with no reflection at its front, absorbs 6.8. With only the radiative loss of a perfect absorber with that gap, a film's efficiency would be 13.4%.", "Spin–orbit coupling, which is left out, narrows the band gap by 0.06 eV, and may move the onsets by as much.", "The remaining notes are on the crystal's structure and ground state.", "The crystal lies 26 meV per atom above another structure of this formula, a measured one (COD 1008671) in space group P6_3/mmc."]}, "run_times": {"this_property": ["HSE06 single point with band energies (4 atoms, 256 k-points, bands at 2 k-points): 10 s on 16 vCPUs (AMD EPYC).", "r²SCAN single point with independent-particle optics, 2 runs (4 atoms, 400 k-points): 4 s (1 k-point for the optics, 12 empty bands) and 21 s (16 empty bands) on 4 vCPUs (AMD EPYC).", "Together these used 4.3 vCPU-minutes."]}}